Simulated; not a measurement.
{"series": "Reduction of Mn(VII) with only water's ligands, at a net charge of q, to Mn(VI), with a proton for each electron", "what_changes": "the net charge q, by protons", "about": "These values are gathered from the members' own records, and the series may have further members that aren't given here. A pair of members is compared in the methods that have both. The methods disagree on it if two put it in opposite orders, each by more than any stated margin, and it's otherwise too close to tell if one is within that margin. Signs are counted likewise. A percentage is null where the mean size is within the margin. Agreement between methods doesn't show that they're right.", "quantities": [{"quantity": "standard potential against the hydrogen electrode, in V, with no outer waters", "methods_and_checks": ["Single points in def2-TZVPD and SMD water, with any CCSD(T) in a local approximation (DLPNO) and near its basis limit, on B3LYP-D4's structures and vibrations of the lowest forms that a learned potential proposed, at 25 °C. Each species' form was chosen by ωB97M-V, allowing for outer waters, and so needn't be its lowest without them, or in another method. Against 76 potentials that were measured, or follow from measured constants, ωB97M-V's values with no outer waters were 0.47 V off on average (83% of their mean size), with a mean error of +0.43. The other methods' average misses were: PBE0-D3(BJ) 0.36, r²SCAN-D4 0.27, LC-ωPBE-D3(BJ) 0.44, CCSD(T) 0.29 (on 12). Between like-charged cases that differ only in the ion or the ligand, the 104 changes were off by 29% of their measured mean size, and 99% of the 83 of 0.2 V or more had the right sign. Within one oxidation state, the 46 changes were off by 18% of their measured mean size, and 100% of the 35 of 0.2 V or more had the right sign. The check of ωB97M-V, whose marks were 0.3 V, 50% and 85%, was missed."], "members": [{"member": "q = 0", "note": "[MnO₃(OH)] + H⁺ + e⁻ ⇌ [MnO₂(OH)₂].", "ωB97M-V": 2.03, "PBE0-D3(BJ)": 1.88, "r²SCAN-D4": 1.25, "LC-ωPBE-D3(BJ)": 1.96}, {"member": "q = −1", "note": "[MnO₄]⁻ + H⁺ + e⁻ ⇌ [MnO₃(OH)]⁻. Its record lists a doubt.", "ωB97M-V": 1.69, "PBE0-D3(BJ)": 1.46, "r²SCAN-D4": 0.79, "LC-ωPBE-D3(BJ)": 1.63}], "agreement": {"margin": 0.05, "all methods": {"on_each_member's_sign": {"agree": 2, "disagree": 0}, "on_each_pair's_order": {"agree": 1, "disagree": 0}}, "PBE0-D3(BJ) against ωB97M-V": {"on_each_member's_sign": {"agree": 2, "disagree": 0}, "on_each_pair's_order": {"agree": 1, "disagree": 0}, "mean_difference": -0.19, "mean_absolute_difference_as_percent_of_the_mean_size": 10.2, "mean_absolute_difference_in_changes_between_members_as_percent_of_their_mean_size": 23.5}, "r²SCAN-D4 against ωB97M-V": {"on_each_member's_sign": {"agree": 2, "disagree": 0}, "on_each_pair's_order": {"agree": 1, "disagree": 0}, "mean_difference": -0.84, "mean_absolute_difference_as_percent_of_the_mean_size": 45.2, "mean_absolute_difference_in_changes_between_members_as_percent_of_their_mean_size": 35.3}, "LC-ωPBE-D3(BJ) against ωB97M-V": {"on_each_member's_sign": {"agree": 2, "disagree": 0}, "on_each_pair's_order": {"agree": 1, "disagree": 0}, "mean_difference": -0.065, "mean_absolute_difference_as_percent_of_the_mean_size": 3.5, "mean_absolute_difference_in_changes_between_members_as_percent_of_their_mean_size": 2.9}}}]}